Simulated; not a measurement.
{"material": "P6/mmm NbAu₂(10-10) on Pnma Ni₂Si(101)", "family": "joints between two conductors", "design": {"substrate": "Ni2Si", "film": "NbAu2", "fit": 1}, "method": "One abrupt interface between two stoichiometric slabs in vacuum, at 0 K, with the film strained to the substrate. Each crystal was relaxed beforehand in r²SCAN+rVV10 in VASP. The learned potential PET-MAD ranked its faces and endings, and with D3 chose the arrangement, and but for a ferromagnet set the film's thinning and inner displacements and each slab's far face, which DFT holds as they are. r²SCAN+rVV10 in our DFT code (PAW, 480 eV, dipole correction) relaxed up to 6 Å on each side of the interface, and the same atoms of each slab alone, for up to three pairs of endings. The values are those of the pair with the highest work of separation less what its two cuts cost in the potential.", "check_against_measurements": {"summary": "The works were compared with published values for 30 pairs. The 6 pairs of solid elements, whose values rest on estimated surface energies, were 0.27 J/m² off (root mean square), but the 24 of a metal on a carbide, nitride or boride, mostly measured as liquid drops and then raised by 28% (the median by which the solid metals' calculated surface energies exceed their liquids' measured surface tensions), were 1.3 J/m² too high on average, and their differences hardly beat predicting none (1.15 against 1.26 J/m²). The work functions of 41 faces, nearly all of elements, were 0.31 eV off, and 0.11 eV too low on average. Works between other compounds, and the distance, are unchecked. About a fifth of the library was added after this comparison: most of its magnets, ordered alloys and semimetals, every crystal of over 24 atoms, and those with Pr, Nd or a noble gas.", "properties": {"work of separation": {"bar": "missed, with an error in a change of 1.18 J/m², against a bar of 0.45 and 1.44 for predicting no change", "least_change_taken_as_resolved": "1.45 J/m²"}, "contact potential": {"bar": "missed, with an error in a change of 0.41 eV, against a bar of 0.30 and 0.82 for predicting no change", "least_change_taken_as_resolved": "0.45 eV"}}}, "known_limit": "Where a line on other endings gives only their values, their warnings weren't printed. Such an ending may have a field, charge in its bands, next to no gap or rearranged atoms, as about half of those in a test of junctions did.", "warnings": ["Nothing tests whether the two crystals would react, or whether this interface could be grown. Other faces, endings or oxygen contents can give very different values."], "substrate": {"formula": "Ni2Si", "space_group": "Pnma", "lattice_lengths_A": [4.913, 3.698, 6.996], "face": "(101)", "cells_in_the_ending": 1, "outer_planes_before_relaxing": "NiSi, Ni₂ at 0.5 Å, NiSi at 1.0 Å, NiSi at 2.1 Å", "bare_work_function_eV": 4.97}, "film": {"formula": "NbAu2", "space_group": "P6/mmm", "lattice_lengths_A": [4.65, 4.65, 2.733], "face": "(10-10)", "cells_in_the_ending": 1, "outer_planes_before_relaxing": "Nb, Au at 1.3 Å, Au at 2.7 Å", "bare_work_function_eV": 4.02}, "fit": "5 cells of NbAu₂(10-10) on 2 of Ni₂Si(101), with [1-216] along [010], in 63.2 Å² and 117 atoms; the film is strained by +3.7% and −4.0% in the plane and +0.9% along its normal", "values": {"work_of_separation_J_per_m2": 4.43, "shortest_distance_across_A": 2.34, "contact_potential_eV": -0.94}, "standard_errors": {}, "definitions": {"work_of_separation_J_per_m2": "The energy to part the interface into two relaxed slabs, with the film still strained.", "shortest_distance_across_A": "The shortest distance between an atom of the substrate and one of the film.", "contact_potential_eV": "The film's work function less the substrate's, on the bare faces that join."}, "search": ["the learned potential PET-MAD, with D3's dispersion, relaxed 72 placings of 9 pairs of endings, and has a work of separation of 4.81 J/m² for this one", "Ni₂Si ends, before relaxing and in one cell of its face, in NiSi, Ni₂ at 0.5 Å, NiSi at 1.0 Å, NiSi at 2.1 Å", "NbAu₂ ends, before relaxing and in one cell of its face, in Nb, Au at 1.3 Å, Au at 2.7 Å"], "other_endings": ["in the same DFT with Ni₂Si ending in NiSi, Ni₂Si at 0.7 Å, Ni at 1.2 Å, NiSi at 2.2 Å, which ranks 0.20 J/m² behind: contact potential −0.99 eV and work of separation 4.22 J/m²", "in the same DFT with Ni₂Si ending in Ni₂Si, NiSi at 0.8 Å, NiSi at 1.8 Å, Ni₂Si at 2.4 Å, which ranks 0.34 J/m² behind: contact potential −0.75 eV and work of separation 4.29 J/m²"], "bonding": "shortest distance across 2.34 Å (Nb–Ni, the film's atom first); contacts within 1.17 times their covalent radii and 0.7 Å of both atoms' shortest: Nb–Ni 25.3 per nm² at 2.34–3.18 Å, Nb–Si 9.5 per nm² at 2.50–3.04 Å, Au–Si 1.6 per nm² at 2.59 Å, Au–Ni 4.7 per nm² at 2.63–2.73 Å", "structure": {"cell_A": [[-7.396, 0.0, 0.0], [-3.698, -8.549, 0.0], [0.0, 0.0, 38.4]], "symbols": "Ni Si Ni Ni Ni Si Si Ni Ni Ni Si Ni Ni Si Ni Ni Ni Si Si Ni Ni Ni Si Ni Ni Si Ni Ni Ni Si Si Ni Ni Ni Si Ni Ni Si Ni Ni Ni Si Si Ni Ni Ni Si Ni Ni Si Ni Ni Ni Si Si Ni Ni Ni Si Ni Ni Si Ni Ni Ni Si Si Ni Ni Ni Si Ni Au Au Nb Au Au Nb Au Au Nb Au Au Nb Au Au Nb Au Au Nb Au Au Nb Au Au Nb Au Au Nb Au Au Nb Au Au Nb Au Au Nb Au Au Nb Au Au Nb Au Au Nb", "substrate_atoms": 72, "positions_from_the_learned_potential_A": [[-6.47, -6.84, 7.69], [-4.62, -3.0, 7.9], [-6.47, -1.77, 8.07], [-4.62, -8.43, 8.01], [-6.47, -4.29, 8.31], [-4.62, -5.83, 8.4], [-6.47, -8.42, 9.33], [-4.62, -1.56, 9.79], [-6.47, -6.09, 10.04], [-4.62, -4.22, 10.09], [-6.47, -2.87, 10.24], [-4.62, -7.76, 10.58], [-6.47, -0.89, 11.44], [-4.62, -5.81, 11.74], [-6.47, -4.46, 11.93], [-4.62, -2.55, 12.02], [-6.47, -7.06, 12.35], [-4.62, -0.21, 12.62], [-6.46, -2.64, 13.37], [-4.62, -4.36, 13.68], [-6.45, -0.38, 14.01], [-4.64, -6.96, 14.06], [-6.48, -5.59, 14.23], [-4.61, -2.04, 14.67], [-6.5, -3.62, 15.44], [-4.61, -0.02, 15.73], [-6.47, -7.22, 15.92], [-4.75, -5.31, 15.98], [-6.49, -1.22, 16.39], [-4.58, -3.09, 16.78], [-6.5, -5.56, 17.53], [-4.36, -7.17, 17.64], [-6.48, -3.12, 17.96], [-4.54, -1.1, 17.95], [-6.38, -8.24, 17.97], [-4.7, -4.84, 18.65], [-10.17, -6.84, 7.69], [-8.32, -3.0, 7.9], [-2.77, -1.77, 8.07], [-8.32, -8.43, 8.01], [-2.77, -4.29, 8.31], [-8.32, -5.83, 8.4], [-10.17, -8.42, 9.33], [-0.92, -1.56, 9.79], [-2.77, -6.09, 10.04], [-8.32, -4.22, 10.09], [-2.77, -2.87, 10.24], [-8.32, -7.76, 10.58], [-2.77, -0.89, 11.44], [-8.32, -5.81, 11.74], [-2.77, -4.46, 11.93], [-8.32, -2.55, 12.02], [-10.17, -7.06, 12.35], [-0.92, -0.21, 12.62], [-2.79, -2.65, 13.4], [-8.33, -4.35, 13.64], [-2.78, -0.36, 14.02], [-8.31, -6.99, 14.04], [-2.77, -5.6, 14.2], [-0.92, -1.99, 14.56], [-2.76, -3.7, 15.51], [-0.9, -0.01, 15.73], [-10.14, -7.2, 15.79], [-8.29, -5.35, 15.85], [-2.7, -1.34, 16.32], [-8.35, -2.86, 16.67], [-2.89, -5.41, 17.27], [-8.42, -7.09, 17.67], [-2.87, -2.98, 18.32], [-0.9, -1.18, 18.29], [-6.34, -0.01, 18.62], [-8.44, -4.61, 18.12], [-1.92, -0.05, 30.71], [-7.85, -1.77, 29.3], [-3.04, -0.91, 28.0], [-7.86, -1.77, 26.63], [-6.38, -3.48, 25.28], [-1.57, -2.63, 23.92], [-1.92, -0.08, 22.62], [-7.85, -1.77, 21.0], [-3.06, -0.95, 20.13], [-3.4, -6.89, 30.71], [-5.63, -0.06, 29.3], [-4.52, -7.75, 28.0], [-5.64, -0.06, 26.63], [-4.16, -1.77, 25.28], [-6.75, -0.91, 23.95], [-3.4, -6.91, 22.62], [-5.66, -0.07, 21.15], [-4.7, -7.67, 20.09], [-8.58, -5.18, 30.71], [-7.11, -6.9, 29.3], [-9.7, -6.04, 28.0], [-7.12, -6.9, 26.63], [-1.94, -0.06, 25.28], [-8.22, -7.75, 23.93], [-8.62, -5.19, 22.6], [-7.17, -6.92, 21.12], [-9.84, -6.09, 19.85], [-6.36, -3.47, 30.71], [-4.89, -5.19, 29.3], [-7.48, -4.33, 28.0], [-4.9, -5.19, 26.63], [-3.42, -6.9, 25.28], [-6.02, -6.04, 23.92], [-6.41, -3.42, 22.63], [-4.85, -5.15, 21.24], [-7.28, -4.39, 20.13], [-4.14, -1.76, 30.71], [-2.68, -3.48, 29.3], [-5.26, -2.62, 28.0], [-2.68, -3.48, 26.63], [-8.6, -5.19, 25.28], [-3.79, -4.34, 23.94], [-4.13, -1.8, 22.61], [-2.6, -3.51, 21.0], [-5.16, -2.63, 20.03]], "relaxed_positions_A": [[-6.47, -6.84, 7.69], [-4.62, -3.0, 7.9], [-6.47, -1.77, 8.07], [-4.62, -8.43, 8.01], [-6.47, -4.29, 8.31], [-4.62, -5.83, 8.4], [-6.47, -8.42, 9.33], [-4.62, -1.56, 9.79], [-6.47, -6.09, 10.04], [-4.62, -4.22, 10.09], [-6.47, -2.87, 10.24], [-4.62, -7.76, 10.58], [-6.47, -0.89, 11.44], [-4.62, -5.81, 11.74], [-6.47, -4.46, 11.93], [-4.62, -2.55, 12.02], [-6.47, -7.06, 12.35], [-4.62, -0.21, 12.62], [-6.46, -2.69, 13.4], [-4.62, -4.42, 13.68], [-6.46, -0.44, 14.01], [-4.63, -6.97, 14.07], [-6.48, -5.64, 14.32], [-4.61, -2.08, 14.7], [-6.48, -3.64, 15.46], [-4.61, -0.06, 15.74], [-6.45, -7.28, 15.98], [-4.73, -5.34, 16.05], [-6.5, -1.24, 16.46], [-4.54, -3.12, 16.81], [-6.48, -5.68, 17.63], [-4.3, -7.28, 17.68], [-6.45, -3.26, 17.96], [-4.51, -1.14, 17.96], [-6.3, -8.35, 18.04], [-4.66, -4.88, 18.68], [-10.17, -6.84, 7.69], [-8.32, -3.0, 7.9], [-2.77, -1.77, 8.07], [-8.32, -8.43, 8.01], [-2.77, -4.29, 8.31], [-8.32, -5.83, 8.4], [-10.17, -8.42, 9.33], [-0.92, -1.56, 9.79], [-2.77, -6.09, 10.04], [-8.32, -4.22, 10.09], [-2.77, -2.87, 10.24], [-8.32, -7.76, 10.58], [-2.77, -0.89, 11.44], [-8.32, -5.81, 11.74], [-2.77, -4.46, 11.93], [-8.32, -2.55, 12.02], [-10.17, -7.06, 12.35], [-0.92, -0.21, 12.62], [-2.78, -2.71, 13.44], [-8.31, -4.4, 13.63], [-2.78, -0.42, 14.02], [-8.3, -7.01, 14.06], [-2.75, -5.63, 14.25], [-0.92, -2.05, 14.61], [-2.75, -3.73, 15.54], [-0.89, -0.04, 15.7], [-10.13, -7.23, 15.81], [-8.27, -5.36, 15.89], [-2.68, -1.36, 16.35], [-8.34, -2.91, 16.75], [-2.85, -5.49, 17.33], [-8.42, -7.18, 17.67], [-2.83, -3.0, 18.41], [-0.79, -1.33, 18.49], [-6.28, -0.03, 18.75], [-8.41, -4.69, 18.17], [-1.98, -0.01, 30.84], [-7.91, -1.73, 29.42], [-3.1, -0.87, 28.13], [-7.91, -1.73, 26.75], [-6.44, -3.44, 25.4], [-1.63, -2.58, 24.02], [-1.99, -0.03, 22.74], [-7.94, -1.75, 21.17], [-3.17, -0.89, 20.22], [-3.46, -6.84, 30.84], [-5.69, -0.02, 29.42], [-4.58, -7.71, 28.13], [-5.7, -0.02, 26.75], [-4.22, -1.73, 25.4], [-6.81, -0.87, 24.04], [-3.49, -6.85, 22.73], [-5.74, -0.04, 21.29], [-4.74, -7.66, 20.16], [-8.64, -5.13, 30.84], [-7.17, -6.86, 29.42], [-9.76, -6.0, 28.13], [-7.18, -6.86, 26.75], [-2.0, -0.02, 25.4], [-8.28, -7.71, 24.02], [-8.69, -5.12, 22.72], [-7.23, -6.86, 21.28], [-9.85, -6.09, 19.96], [-6.42, -3.43, 30.84], [-4.95, -5.15, 29.42], [-7.54, -4.29, 28.13], [-4.96, -5.15, 26.75], [-3.48, -6.86, 25.4], [-6.07, -5.99, 24.01], [-6.44, -3.4, 22.74], [-4.93, -5.12, 21.28], [-7.38, -4.31, 20.23], [-4.2, -1.72, 30.84], [-2.73, -3.44, 29.42], [-5.32, -2.58, 28.13], [-2.74, -3.44, 26.75], [-8.65, -5.15, 25.4], [-3.85, -4.3, 24.03], [-4.19, -1.77, 22.72], [-2.71, -3.48, 21.09], [-5.28, -2.58, 20.08]], "largest_force_eV_per_A": 0.064}, "run_times": ["structure search with the learned potential PET-MAD and D3 (117 atoms): 242 s on 16 vCPUs (AMD EPYC).", "r²SCAN+rVV10 relaxation of a slab in our DFT code, 7 runs (45 to 117 atoms): 101 to 433 s each on 16 vCPUs (AMD EPYC, Intel Xeon).", "r²SCAN+rVV10 single point of a slab in our DFT code, 7 runs (45 to 117 atoms): 53 to 375 s each on 16 vCPUs (AMD EPYC, Intel Xeon)."]}